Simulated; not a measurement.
{"series": "Ions by the loss of OH from Ru(OH)X, in the gas", "what_changes": "the ligand X", "about": "These values are gathered from the members' own records, and the series may have further members that aren't given here. A pair of members is compared in the methods that have both. The methods disagree on it if two put it in opposite orders, each by more than any stated margin, and it's otherwise too close to tell if one is within that margin. Signs are counted likewise. A percentage is null where the mean size is within the margin. Agreement between methods doesn't show that they're right.", "quantities": [{"quantity": "the threshold at 0 K of dissociative attachment, with the electron on what is lost, in eV", "methods_and_checks": ["A threshold is the least energy that an electron has to bring for the parts at rest, with no barrier or resonance calculated, and a negative one means that the step gives out energy. Single points in PySCF, in a triple-zeta basis with diffuse functions (quadruple zeta for CCSD(T)), on ωB97X-D3(BJ) structures, with a shared spin–orbit shift and, unless the value is vertical, zero-point energy. A member may never have been made. Each ion has the lowest form that any start reached. Other isomers weren't searched for, and may lie lower. Thresholds of attachment aren't checked against measurements."], "members": [{"member": "e⁻ + RuF(OH) → RuF + OH⁻ (X = F)", "ωB97M-V": 2.23, "PBE0-D3(BJ)": 2.49, "r²SCAN-D4": 2.66, "B2GP-PLYP-D3(BJ)": 2.38, "CCSD(T)": 2.48}, {"member": "e⁻ + RuCl(OH) → RuCl + OH⁻ (X = Cl)", "ωB97M-V": 1.92, "PBE0-D3(BJ)": 2.16, "r²SCAN-D4": 2.35, "B2GP-PLYP-D3(BJ)": 2.04, "CCSD(T)": 2.15}, {"member": "e⁻ + Ru(OH)2 → Ru(OH) + OH⁻ (X = OH, hydroxo)", "ωB97M-V": 2.17, "PBE0-D3(BJ)": 2.37, "r²SCAN-D4": 2.47, "B2GP-PLYP-D3(BJ)": 2.26, "CCSD(T)": 2.36}], "agreement": {"margin": 0.05, "all methods": {"on_each_member's_sign": {"agree": 3, "disagree": 0}, "on_each_pair's_order": {"agree": 3, "disagree": 0}}, "PBE0-D3(BJ) against ωB97M-V": {"on_each_member's_sign": {"agree": 3, "disagree": 0}, "on_each_pair's_order": {"agree": 3, "disagree": 0}, "mean_difference": 0.233, "mean_absolute_difference_as_percent_of_the_mean_size": 11.1, "mean_absolute_difference_in_changes_between_members_as_percent_of_their_mean_size": 19.4}, "r²SCAN-D4 against ωB97M-V": {"on_each_member's_sign": {"agree": 3, "disagree": 0}, "on_each_pair's_order": {"agree": 3, "disagree": 0}, "mean_difference": 0.387, "mean_absolute_difference_as_percent_of_the_mean_size": 18.4, "mean_absolute_difference_in_changes_between_members_as_percent_of_their_mean_size": 41.9}, "B2GP-PLYP-D3(BJ) against ωB97M-V": {"on_each_member's_sign": {"agree": 3, "disagree": 0}, "on_each_pair's_order": {"agree": 3, "disagree": 0}, "mean_difference": 0.12, "mean_absolute_difference_as_percent_of_the_mean_size": 5.7, "mean_absolute_difference_in_changes_between_members_as_percent_of_their_mean_size": 19.4}, "CCSD(T) against ωB97M-V": {"on_each_member's_sign": {"agree": 3, "disagree": 0}, "on_each_pair's_order": {"agree": 3, "disagree": 0}, "mean_difference": 0.223, "mean_absolute_difference_as_percent_of_the_mean_size": 10.6, "mean_absolute_difference_in_changes_between_members_as_percent_of_their_mean_size": 19.4}}}, {"quantity": "the threshold at 0 K of dissociative ionisation, in eV", "methods_and_checks": ["A threshold is the least energy that an electron has to bring for the parts at rest, with no barrier or resonance calculated, and a negative one means that the step gives out energy. Single points in PySCF, in a triple-zeta basis with diffuse functions (quadruple zeta for CCSD(T)), on ωB97X-D3(BJ) structures, with a shared spin–orbit shift and, unless the value is vertical, zero-point energy. A member may never have been made. Each ion has the lowest form that any start reached. Other isomers weren't searched for, and may lie lower. The check that follows covers only the members that are marked as within it. On 16 measured thresholds of dissociative ionisation (of halomethanes, three hydrides and three carbonyls), ωB97M-V is off by a mean of 0.25 eV (2.1%), which passes the limit of 3% that was set beforehand, as do its trends."], "members": [{"member": "e⁻ + RuF(OH) → RuF⁺ + OH + 2 e⁻ (X = F)", "ωB97M-V": 12.25, "PBE0-D3(BJ)": 12.28, "r²SCAN-D4": 12.43, "B2GP-PLYP-D3(BJ)": 12.32, "CCSD(T)": 12.4}, {"member": "e⁻ + RuCl(OH) → RuCl⁺ + OH + 2 e⁻ (X = Cl)", "ωB97M-V": 11.93, "PBE0-D3(BJ)": 11.89, "r²SCAN-D4": 12.02, "B2GP-PLYP-D3(BJ)": 11.95, "CCSD(T)": 12.05}, {"member": "e⁻ + Ru(OH)2 → Ru(OH)⁺ + OH + 2 e⁻ (X = OH, hydroxo)", "ωB97M-V": 11.56, "PBE0-D3(BJ)": 11.56, "r²SCAN-D4": 11.71, "B2GP-PLYP-D3(BJ)": 11.62, "CCSD(T)": 11.74}], "agreement": {"margin": 0.05, "all methods": {"on_each_member's_sign": {"agree": 3, "disagree": 0}, "on_each_pair's_order": {"agree": 3, "disagree": 0}}, "PBE0-D3(BJ) against ωB97M-V": {"on_each_member's_sign": {"agree": 3, "disagree": 0}, "on_each_pair's_order": {"agree": 3, "disagree": 0}, "mean_difference": -0.00333, "mean_absolute_difference_as_percent_of_the_mean_size": 0.2, "mean_absolute_difference_in_changes_between_members_as_percent_of_their_mean_size": 10.1}, "r²SCAN-D4 against ωB97M-V": {"on_each_member's_sign": {"agree": 3, "disagree": 0}, "on_each_pair's_order": {"agree": 3, "disagree": 0}, "mean_difference": 0.14, "mean_absolute_difference_as_percent_of_the_mean_size": 1.2, "mean_absolute_difference_in_changes_between_members_as_percent_of_their_mean_size": 13.0}, "B2GP-PLYP-D3(BJ) against ωB97M-V": {"on_each_member's_sign": {"agree": 3, "disagree": 0}, "on_each_pair's_order": {"agree": 3, "disagree": 0}, "mean_difference": 0.05, "mean_absolute_difference_as_percent_of_the_mean_size": 0.4, "mean_absolute_difference_in_changes_between_members_as_percent_of_their_mean_size": 7.2}, "CCSD(T) against ωB97M-V": {"on_each_member's_sign": {"agree": 3, "disagree": 0}, "on_each_pair's_order": {"agree": 3, "disagree": 0}, "mean_difference": 0.15, "mean_absolute_difference_as_percent_of_the_mean_size": 1.3, "mean_absolute_difference_in_changes_between_members_as_percent_of_their_mean_size": 8.7}}}, {"quantity": "the threshold at 0 K of dissociative attachment, with the electron on what remains, in eV", "methods_and_checks": ["A threshold is the least energy that an electron has to bring for the parts at rest, with no barrier or resonance calculated, and a negative one means that the step gives out energy. Single points in PySCF, in a triple-zeta basis with diffuse functions (quadruple zeta for CCSD(T)), on ωB97X-D3(BJ) structures, with a shared spin–orbit shift and, unless the value is vertical, zero-point energy. A member may never have been made. Each ion has the lowest form that any start reached. Other isomers weren't searched for, and may lie lower. Thresholds of attachment aren't checked against measurements."], "members": [{"member": "e⁻ + RuF(OH) → RuF⁻ + OH (X = F)", "ωB97M-V": 2.8, "PBE0-D3(BJ)": 2.82, "r²SCAN-D4": 2.82, "B2GP-PLYP-D3(BJ)": 2.79, "CCSD(T)": 2.7}, {"member": "e⁻ + RuCl(OH) → RuCl⁻ + OH (X = Cl)", "ωB97M-V": 2.39, "PBE0-D3(BJ)": 2.41, "r²SCAN-D4": 2.46, "B2GP-PLYP-D3(BJ)": 2.38, "CCSD(T)": 2.36}, {"member": "e⁻ + Ru(OH)2 → Ru(OH)⁻ + OH (X = OH, hydroxo)", "note": "The triplet of Ru(OH)⁻ lies too close to its quintet to be sure of its spin.", "ωB97M-V": 3.03, "PBE0-D3(BJ)": 3.05, "r²SCAN-D4": 3.03, "B2GP-PLYP-D3(BJ)": 3.01, "CCSD(T)": 2.9}], "agreement": {"margin": 0.05, "all methods": {"on_each_member's_sign": {"agree": 3, "disagree": 0}, "on_each_pair's_order": {"agree": 3, "disagree": 0}}, "PBE0-D3(BJ) against ωB97M-V": {"on_each_member's_sign": {"agree": 3, "disagree": 0}, "on_each_pair's_order": {"agree": 3, "disagree": 0}, "mean_difference": 0.02, "mean_absolute_difference_as_percent_of_the_mean_size": 0.7, "mean_absolute_difference_in_changes_between_members_as_percent_of_their_mean_size": 0.0}, "r²SCAN-D4 against ωB97M-V": {"on_each_member's_sign": {"agree": 3, "disagree": 0}, "on_each_pair's_order": {"agree": 3, "disagree": 0}, "mean_difference": 0.03, "mean_absolute_difference_as_percent_of_the_mean_size": 1.1, "mean_absolute_difference_in_changes_between_members_as_percent_of_their_mean_size": 10.9}, "B2GP-PLYP-D3(BJ) against ωB97M-V": {"on_each_member's_sign": {"agree": 3, "disagree": 0}, "on_each_pair's_order": {"agree": 3, "disagree": 0}, "mean_difference": -0.0133, "mean_absolute_difference_as_percent_of_the_mean_size": 0.5, "mean_absolute_difference_in_changes_between_members_as_percent_of_their_mean_size": 1.6}, "CCSD(T) against ωB97M-V": {"on_each_member's_sign": {"agree": 3, "disagree": 0}, "on_each_pair's_order": {"agree": 3, "disagree": 0}, "mean_difference": -0.0867, "mean_absolute_difference_as_percent_of_the_mean_size": 3.2, "mean_absolute_difference_in_changes_between_members_as_percent_of_their_mean_size": 15.6}}}]}